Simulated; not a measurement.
{"formula": "Y2PoO2", "space_group": "I4/mmm", "property": "effective masses", "method": {"name": "r²SCAN without spin–orbit coupling or phonons, as the bare bands' conductivity masses, averaged over each edge's carriers at 300 K", "program": "The DFT code and BoltzTraP2 26.3.1", "known_error": "Without spin–orbit coupling, masses in compounds of Tl, Pb, Bi, Po or At can be far off, and in our tests on two lead chalcogenides were about four times the measured ones or more."}, "notes": ["A carrier's mass is the harmonic mean over directions.", "The distance to the next band is the least at one k-point, among the states within 0.1 eV of the edge.", "Spin–orbit coupling on its heavy atoms can change the masses markedly.", "Coordinates of k are in the reciprocal axes of the conventional cell.", "The remaining notes are on the crystal's structure and ground state.", "Rough estimates, from structures that learned potentials relaxed, put some other structures of this formula higher, and DFT didn't calculate them.", "Nearly all the compounds of Po from which the hull is built are copies of like elements' compounds, so a missing competing phase is likelier than usual.", "Without spin–orbit coupling, the gap in r²SCAN of a compound of Pb, Bi or Po can be far wider than the real one, as it is in PbTe and Bi₂Te₃.", "With spin–orbit coupling a gap in r²SCAN is usually too narrow, so it needn't be nearer the real one than the gap without."], "caution": "Some of these results are doubtful; see the notes after them.", "values": {"electron_mass_mₑ": 1.5, "electron_masses_by_direction_mₑ": {"in the ab plane": 1.0, "along c": 26}, "electron_density_of_states_mass_mₑ": 3.1, "effective_density_of_conduction_states_at_300_K_per_cm3": 1.3e+20, "conduction_bottom_at": "zone-boundary point k = (0.5, 0.5, 0)", "distance_to_the_next_conduction_band_eV": 1.3, "hole_mass_mₑ": 0.37, "hole_masses_by_direction_mₑ": {"in the ab plane": 0.25, "along c": 8.3}, "hole_density_of_states_mass_mₑ": 2.6, "effective_density_of_valence_states_at_300_K_per_cm3": 1.1e+20, "valence_top_at": "near k = (0.4, 0, 0)", "distance_to_the_next_valence_band_eV": 1.75}, "structure": {"cell": {"a": 3.963, "c": 12.638}, "sites": [["Y", "4e", 0, 0, 0.3341], ["Po", "2a", 0, 0, 0], ["O", "4d", 0, 0.5, 0.25]], "relaxed_in": "r²SCAN", "starting_structure": "a guess, made by putting other elements into another crystal's structure, with its cell estimated from like compounds, by learned potentials and a fit to DFT's volumes"}, "ground_state": {"method": "r²SCAN", "program": "dft", "energy_above_hull_meV_per_atom": 0, "magnetic_order": "none"}, "notes_on_the_results": {"notes": ["HSE06 puts the valence top at zone-boundary point k = (0.5, 0, 0.5), so the holes' masses may differ from these.", "With spin–orbit coupling the valence top is at Γ, so the holes' masses may differ from these."]}, "run_times": {"this_property": ["r²SCAN single point with band energies, 7 runs (5 atoms, 100 k-points): from 6 s (bands at 1 k-point) to 25 s (bands at 320 k-points) on 4 vCPUs (Intel Xeon), summing to 1.9 min.", "BoltzTraP2, band interpolation and Boltzmann transport (5 atoms, 3 bands, 758 irreducible k-points): 29 s on 4 vCPUs (AMD EPYC).", "Together these used 9.4 vCPU-minutes."]}}